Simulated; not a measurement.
{"formula": "RuB", "space_group": "P-6m2", "property": "lattice thermal conductivity", "of": {"temperature_K": 600}, "method": {"name": "the phonons' Boltzmann equation with three-phonon, four-phonon and isotope scattering but none by electrons, and wave-like tunnelling between branches, on forces from r²SCAN", "program": "The DFT code, phono3py 4.13 and FourPhonon 1.3, with our own scripts for the force constants", "known_error": "In our test on six metals, against the lattice's part in published calculations that have the electrons' scattering, three came within 15% and three were about 2 to 4 times too high, and four carbides and nitrides that we checked for their high values were 4 to 9 times too high."}, "notes": ["The conductivity is a mean over directions, for the perfect lattice as it is at 0 K, whether or not that survives to this temperature.", "The force constants were fitted to the forces in 86 randomly displaced supercells, without the long-range forces of Born charges, which need a gap.", "In r²SCAN the crystal has no gap, or one of under 0.1 eV. Heat that electrons carry, which is most of a good metal's, is left out, and so is their scattering of phonons. In our test, InAs, InSb and black phosphorus, whose calculated gaps are under 0.1 eV, came within 13% of their measured conductivities. Cu, TiC and θ-TaN came within 15% of the lattice's part in published calculations that have that scattering, but W was 4 times as high. Al was about 2 to 3.5 times as high as published even without it.", "The strongest bonds set the cubic forces' share, which says little of a loosely held atom.", "The carriers' medians are weighted by the heat that each mode carries, and that of the free path needn't be the product of the other two. These medians follow whichever modes still carry the heat, so more scattering can raise them.", "Branches are counted from the lowest at each wavevector.", "The phonons' mesh has 9,261 wavevectors, and a listed mode's share of the heat is that of all its equivalent wavevectors together. The modes nearest Γ also stand for the longer waves that the mesh misses, so their shares, and those of the lowest frequencies, depend on the mesh.", "The grains' walls are taken to scatter every phonon.", "The heat capacity and the diffusivity too are the vibrations' alone.", "The supercells' electrons are smeared by 0.2 eV, which weakens any anomaly that comes from the Fermi surface.", "Wavevectors q are in the reciprocal axes of the conventional cell."], "caution": "Some of these results are doubtful; see the notes after them.", "structure": {"cell": {"a": 2.857, "c": 2.845}, "sites": [["Ru", "1a", 0, 0, 0], ["B", "1d", "1/3", "2/3", 0.5]], "relaxed_in": "r²SCAN", "starting_structure": "a calculated one from the Materials Cloud three-dimensional crystals database, as copied in the data set Massive Atomic Diversity"}, "values": {"conductivity_W_per_m_K": 40, "conductivity_by_axis_W_per_m_K": {"a": 34, "b": 34, "c": 51}, "isotopically_pure_conductivity_W_per_m_K": 51, "conductivity_in_100_nm_grains_W_per_m_K": 28, "lattice_thermal_diffusivity_mm2_per_s": 10, "isochoric_heat_capacity_MJ_per_m3_K": 3.79, "heat_carriers": {"median_free_path_nm": 30, "median_speed_km_per_s": 3.5, "median_lifetime_ps": 8.3, "percent_of_heat_capacity_that_carries_half_the_heat": 6.9}, "frequency_below_which_heat_is_carried_cm-1": {"50%": 183, "90%": 250}, "percent_of_heat_by_frequency_cm-1": {"0 to 50": 8, "50 to 100": 9, "100 to 150": 15, "150 to 200": 33, "200 to 250": 26, "250 to 300": 7, "over 300": 3}, "percent_of_heat_by_branch": {"1": 30, "2": 37, "3": 30, "4": 1, "5": 1, "6": 1}, "modes_that_carry_the_most_heat": [{"branch": 3, "at": "q = (1/21, 0, 0)", "equivalent_wavevectors": 6, "frequency_cm-1": 50, "speed_km_per_s": 7.7, "lifetime_ps": 67, "percent_of_heat": 2.5}, {"branch": 3, "at": "q = (1/21, 0, 1/21)", "equivalent_wavevectors": 12, "frequency_cm-1": 66, "speed_km_per_s": 7.7, "lifetime_ps": 24, "percent_of_heat": 1.5}, {"branch": 2, "at": "q = (1/21, 0, 1/21)", "equivalent_wavevectors": 12, "frequency_cm-1": 42, "speed_km_per_s": 4.8, "lifetime_ps": 42, "percent_of_heat": 1.0}, {"branch": 3, "at": "q = (0, 0, 1/21)", "equivalent_wavevectors": 2, "frequency_cm-1": 49, "speed_km_per_s": 8.8, "lifetime_ps": 68, "percent_of_heat": 1.0}, {"branch": 1, "at": "q = (1/21, 0, 0)", "equivalent_wavevectors": 6, "frequency_cm-1": 28, "speed_km_per_s": 4.3, "lifetime_ps": 87, "percent_of_heat": 1.0}, {"branch": 3, "at": "q = (1/21, 0, 1/7)", "equivalent_wavevectors": 12, "frequency_cm-1": 148, "speed_km_per_s": 7.6, "lifetime_ps": 19, "percent_of_heat": 0.8}, {"branch": 3, "at": "q = (1/7, 1/21, 1/21)", "equivalent_wavevectors": 24, "frequency_cm-1": 166, "speed_km_per_s": 5.6, "lifetime_ps": 12, "percent_of_heat": 0.6}, {"branch": 3, "at": "q = (2/21, 1/21, 1/7)", "equivalent_wavevectors": 24, "frequency_cm-1": 175, "speed_km_per_s": 6.4, "lifetime_ps": 9.4, "percent_of_heat": 0.6}], "heat_capacity_weighted_anharmonic_linewidth_percent_of_frequency": 0.78, "cubic_forces_at_classical_thermal_displacements_percent_of_harmonic": 17, "four_phonon_percent_of_heat_carrying_phonons_scattering": 7, "tunnelling_percent_of_conductivity": 0}, "ground_state": {"method": "r²SCAN", "program": "dft", "energy_above_hull_meV_per_atom": 0, "magnetic_order": "none"}, "notes_on_the_results": {"notes": ["Its phonons live so long that scattering by electrons, which is left out, may well dominate. So the conductivity may be several times too high, and fall too fast with temperature.", "The conductivity would be 9% higher without four-phonon scattering, and 10% lower in the relaxation-time approximation.", "Our own correction for the longest sound waves, which phono3py's mesh samples poorly, gives 4% of the conductivity.", "A separate calculation of its harmonic spectrum, by frozen waves, found no imaginary mode at its own wavevectors."]}, "run_times": {"this_property": ["Drawing of randomly displaced supercells: 1 s on 4 vCPUs (Intel Xeon).", "r²SCAN single point, 84 runs: from 7 s (18 atoms, 108 k-points) to 47 s (30 atoms, 180 k-points) on 16 vCPUs, summing to 21 min.", "r²SCAN single point, 6 runs: from 24 s (16 atoms, 90 k-points) to 38 s (18 atoms, 90 k-points) on 4 vCPUs, summing to 3.1 min.", "phono3py and FourPhonon, phonon Boltzmann transport with three-phonon scattering and randomly sampled four-phonon processes, after a fit of force constants to given forces (2 atoms, 9,261 three-phonon q-points): 8.2 min on 16 vCPUs (AMD EPYC).", "Together these used 7.9 vCPU-hours."]}}